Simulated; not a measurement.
{"formula": "NdPt5", "space_group": "P6/mmm", "property": "optical response and colour of a metal", "method": {"name": "r²SCAN", "program": "our DFT code", "known_error": "In our tests on 21 metals, its reflectance near 633 nm missed the measured one by 4 percentage points in the median, but by 19 to 28 in copper, TiN and AuAl₂, and in an earlier test by 38 in VN."}, "notes": ["The spectrum is that of independent particles, without local fields or spin–orbit coupling. The free electrons' damping isn't calculated, but taken as 0.1 eV. The transitions between bands are smeared by 0.1 eV, and their lifetimes, which would smooth peaks and dips, are left out.", "A reflectance is a flat surface's at normal incidence, and the colour is that of its mirror reflection in daylight. They and ε are means over polarisations. The film is free-standing and has that mean ε, and the sunlight is AM1.5G. The sphere is far smaller than the wavelength, and a value for a range is a mean over photon energy.", "The 4f electrons of Nd are held in the core, so every transition from or to them is missing.", "The lowest plasmon is taken as the first energy at which ε₁ rises through zero with an ε₂ under 2, or under 5 if that zero is sharp. The strongest peak of energy loss can lie far higher. Over 8 eV ε₁ often grazes zero, so the plasmon can be many eV wide, and another zero could have counted. Its energy hasn't been tested against measurement.", "The remaining notes are on the crystal's structure and ground state.", "Nd is calculated as trivalent, with its 4f electrons held in the core, so their moment and levels are left out. Its PAW file is pslibrary's, regenerated with an added f projector that was set by agreement with VASP.", "The ground state's values with spin–orbit coupling are our DFT code's without it, plus the changes that VASP finds in r²SCAN, since our DFT code can't add it with our PAW files that hold 4f electrons in the core."], "structure": {"cell": {"a": 5.375, "c": 4.415}, "sites": [["Nd", "1a", 0, 0, 0], ["Pt", "2c", "1/3", "2/3", 0], ["Pt", "3g", 0.5, 0, 0.5]], "relaxed_in": "r²SCAN", "starting_structure": "a measured one from the Crystallography Open Database"}, "values": {"unscreened_plasma_energy_of_free_electrons_eV": 5.25, "least_unscreened_plasma_energy_over_polarisations_eV": 4.61, "polarisation_of_plasmon_and_onset": "along c", "lowest_plasmon_eV": 9.51, "interband_onset_eV": null, "reflectance_percent": {"450 nm": 59, "550 nm": 66, "633 nm": 63, "650 nm": 63}, "permittivity_at_633_nm": {"ε1": -7.4, "ε2": 25}, "interband_ε2": {"0.5 eV": 55, "0.75 eV": 41, "1 eV": 54, "1.25 eV": 38, "1.5 eV": 30, "2 eV": 24, "3 eV": 14, "5 eV": 7.3}, "plasmonic_quality_−ε1/ε2_at_633_nm": 0.3, "colour_CIELAB": {"L*": 84, "a*": -3, "b*": 5, "C*": 6}, "sunlight_absorbed_by_an_opaque_piece_percent": 34, "daylight_through_a_10_nm_film_percent": 19, "width_of_hyperbolic_range_eV": 0.0, "absorption_of_a_small_sphere_in_water_um2_per_um3": {"400 to 700 nm": 14, "700 to 1350 nm": 4.0}, "mean_interband_ε2_from_800_to_2500_nm": 43}, "ground_state": {"method": "r²SCAN", "program": "our DFT code", "energy_above_hull_meV_per_atom": 0, "magnetic_order_without_4f_moments": "none"}, "notes_on_the_results": {"notes": ["The free electrons' plasma energy is 5.25 eV (4.6 across c and 6.3 along c). The plasmon is given for light polarised along c, where the crystal conducts best. That polarisation's ε₁ first rises through zero at 6.42 eV, but with an ε₂ of 3.1 that is too damped to count as a plasmon. With such a loss a zero counts only if its width is under a fifth of its energy, and this one's width is 2.39 eV. The lowest zero that is sharp, or has little loss, is the plasmon at 9.51 eV.", "For light polarised along c, the ε₂ of the transitions between bands is already over 1 at 0.3 eV, the lowest energy that is looked at, so no onset is given. A clear window, in which it stays under 1 just above the plasmon, is looked for only where the plasmon lies under 5 eV.", "At 633 nm, by axis, ε is 0.18 + 25i across c and −23 + 25i along c. Depending on the polarisation, it reflects 57% across c and 76% along c, a contrast of 19 points.", "The absorption of a small sphere of it in water has no strong, clear peak between 0.5 and 5 eV, but rises to 74 μm² per μm³ by 5 eV. The sphere's plasmon needs ε₁ near −3.5 and a small ε₂.", "From 6.43 eV to 7.18 eV, ε₁ is negative for one polarisation and positive for another, and that is the widest of several such stretches. But to count as hyperbolic it has to be larger in size than ε₂ in both, and no such range is 0.05 eV wide. Within that stretch it comes nearest at 6.92 eV, where ε is −0.93 + 4.3i across c and 0.99 + 4.3i along c."]}, "run_times": {"this_property": ["Our DFT code, r²SCAN single point with independent-particle optics (6 atoms, 640 k-points, 63 empty bands): 20 min on 4 vCPUs (Intel Xeon)."]}}